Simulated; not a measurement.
{"formula": "In7GaP8", "space_group": "F-43m", "property": "band gap's change with temperature", "method": {"name": "the non-adiabatic theory of Allen, Heine and Cardona, with r²SCAN's electrons and harmonic phonons from displaced atoms in a supercell, and a learned potential's thermal expansion", "program": "VASP 6.6.1, with our DFT code for the Born charges, the electronic permittivity and the expansion's effect on the gap; UPET 0.3.1 for the learned potentials; phonopy 4.13.0 to test the phonons; and our own scripts for the force constants, the longest polar waves, Fröhlich's estimate and the expansion", "known_error": "In our tests on tetrahedral group IV, III–V and II–VI semiconductors, 12 slopes near 300 K were typically 12% off measurement, mostly too gentle, and 15 zero-point shifts 40% off (most against the values in Miglio et al., arXiv:2011.12765), mostly too large in size, but other crystals may err far more: in LiH the method missed nearly all of the gap's measured fall from 0 to 300 K."}, "notes": ["Each shift, and each change of the cell, is from the static crystal, whose atoms are at rest. A band edge's shift is positive upward in energy. The edges' wave vectors are the ground state's, and a real or warm crystal may order its valleys otherwise. Excitons, spin–orbit coupling and the phonons' anharmonicity are left out.", "The thermal expansion is by the quasi-harmonic approximation to first order, in the learned potential PET-OMAD, on a structure that the potential relaxed and DFT didn't. Its strains are put on the cell that is given, and DFT gives their effect on the gap.", "Such potentials' expansions are typically 10 to 20% off measurement, and sometimes far more.", "The phonons were calculated in one supercell, of 64 atoms and with one wave vector for its electrons, and interpolated to a mesh of 10×10×10, with a correction for longer polar waves.", "The interpolation has the atoms' dipoles but not their quadrupoles, which overstates the piezoelectric coupling to sound, and can steepen the gap's fall by a few hundredths of a meV/K.", "The vibrations are calculated without rVV10, in the cell that was relaxed with it.", "Fröhlich's binding, αħω, is what the field of the polar phonons alone would give a carrier at its band edge, and is only for comparison. Its mass is the square of the mean of √m over directions and over the edge's bands, a polar phonon's energy from the edge.", "The gap at 300 K is the ground state's gap plus the shift, so it has that gap's error."], "caution": "The crystal's structure or ground state is in some doubt; see the notes after the results.", "structure": {"cell": {"a": 11.661}, "sites": [["In", "4a", 0, 0, 0], ["In", "24g", 0.0004, 0.25, 0.25], ["Ga", "4b", 0.5, 0.5, 0.5], ["P", "16e", 0.3804, 0.3804, 0.3804], ["P", "16e", 0.875, 0.875, 0.875]], "relaxed_in": "r²SCAN+rVV10", "starting_structure": "an ordered model of a disordered alloy, made by putting other elements into a structure from the Materials Project or the Crystallography Open Database and relaxing it with the learned potential PET-OMat"}, "values": {"slope_at_300_K_meV_per_K": -0.31, "zero_point_shift_meV": -68, "shift_at_300_K_meV": -127, "change_from_0_to_300_K_meV": -59, "band_gap_at_300_K_in_r²SCAN+rVV10_eV": 0.89, "by_vibrations_at_a_fixed_lattice": {"slope_at_300_K_meV_per_K": -0.25, "zero_point_shift_meV": -47, "shift_at_300_K_meV": -101}, "by_thermal_expansion": {"slope_at_300_K_meV_per_K": -0.06, "zero_point_shift_meV": -21, "shift_at_300_K_meV": -26}, "valence_edge_at_a_fixed_lattice": {"slope_at_300_K_meV_per_K": 0.12, "zero_point_shift_meV": 26, "shift_at_300_K_meV": 50}, "conduction_edge_at_a_fixed_lattice": {"slope_at_300_K_meV_per_K": -0.13, "zero_point_shift_meV": -22, "shift_at_300_K_meV": -51}, "frohlich_coupling": {"hole": 0.3, "electron": 0.13}, "frohlich_binding_meV": {"hole": 13, "electron": 5}, "frohlich_mass_m_e": {"hole": 0.49, "electron": 0.092}, "mean_electronic_permittivity": 9.7, "mean_static_permittivity": 12.5, "mean_polar_phonon_meV": 43, "mean_phonon_meV": 26, "rms_displacement_along_one_axis_pm": {"P": {"0 K": 4.9, "300 K": 9.1}, "Ga": {"0 K": 4.4, "300 K": 9.3}, "In": {"0 K": 4.0, "300 K": 9.8}}, "volume_change_in_a_learned_potential_percent": {"0 K": 0.41, "300 K": 0.55}}, "ground_state": {"method": "r²SCAN+rVV10", "program": "our DFT code", "energy_above_hull_meV_per_atom": 14, "band_gap_eV": 1.02, "magnetic_order": "none"}, "notes_on_the_results": {"notes": ["A second learned potential, PET-MAD, gives its own expansion, likewise of a structure that it relaxed, which moves the gap by −21 meV at 0 K and −30 meV at 300 K, with a slope of −0.073 meV/K.", "Halving that mesh moves the shifts at 0 and 300 K by 9 and 7 meV, and the slope by 0.01 meV/K.", "In VASP's runs for the vibrations, the gap between the wave vectors of the ground state's edges is 1.05 eV before any shift.", "The remaining notes are on the crystal's structure and ground state.", "At its size, the gap in r²SCAN+rVV10 is typically 20 to 40% too narrow, by our tests, and can be under half the real one."]}, "run_times": {"this_property": ["Our DFT code, r²SCAN single point (16 atoms, 4×4×4 k-mesh): 10 s on 4 vCPUs (AMD EPYC).", "Our DFT code, r²SCAN DFPT permittivity and Born charges with their ground state (16 atoms, 4×4×4 k-mesh, 6×6×6 k-mesh for the density and further k-points of its own for the field's response): 37 s on 16 vCPUs (AMD EPYC).", "The learned potential PET-OMAD, relaxation, and quasi-harmonic phonons in supercells (16-atom unit cell): 93 s on 4 vCPUs (AMD EPYC).", "Our DFT code, r²SCAN+rVV10 single point, 7 runs (16 atoms, 5×5×5 k-mesh): 11 to 16 s each on 4 vCPUs (AMD EPYC), summing to 93 s.", "Our DFT code, r²SCAN+rVV10 single point with band energies, 7 runs (16 atoms, bands at 8 k-points): from 9 s (3×3×3 k-mesh) to 16 s (4×4×4 k-mesh) on 4 vCPUs (AMD EPYC), summing to 87 s.", "The learned potential PET-MAD, relaxation, and quasi-harmonic phonons in supercells (16-atom unit cell): 2.2 min on 4 vCPUs (AMD EPYC)."]}}